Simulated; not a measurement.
{"formula": "Au8Zn3Ga2", "space_group": "Cmmm", "property": "Bader charges", "method": {"name": "r²SCAN, with Bader's analysis of the density", "program": "our DFT code", "known_error": "In our tests on over 100 crystals, our DFT code's and VASP's mean charges of an element differed by 0.01 e in the median, and by about 0.3 e at most, in perchlorates, where our DFT code's match a calculation with all the electrons."}, "notes": ["Sites are numbered by element in the order of the structure's list, and are given only where an element's atoms differ by 0.05 e or more.", "A Bader charge is not an oxidation state: in a salt it's usually smaller, and in an alloy it also counts how the atoms share the space.", "Our own script averages the atoms' charges, and gives any maximum of the density on a bond between two like atoms of a non-metal or metalloid to those atoms.", "Electrons between the atoms, as in an electride, count as an atom's unless the density has a maximum there.", "The values leave out spin–orbit coupling."], "values": {"mean_charges_e": {"Au": -0.43, "Zn": 0.65, "Ga": 0.76}, "charges_of_unlike_sites_e": {"Au1": -0.35, "Au2": -0.51, "Au3": -0.43, "Zn1": 0.61, "Zn2": 0.66}, "mean_basin_volumes_Å3": {"Au": 21.8, "Zn": 11.2, "Ga": 11.9}}, "structure": {"cell": {"a": 8.796, "b": 12.071, "c": 4.362}, "sites": [["Au", "4i", 0, 0.1169, 0], ["Au", "4i", 0, 0.3623, 0], ["Au", "8q", 0.2476, 0.3729, 0.5], ["Zn", "2c", 0.5, 0, 0.5], ["Zn", "4g", 0.2541, 0, 0], ["Ga", "4j", 0, 0.2386, 0.5]], "relaxed_in": "r²SCAN", "starting_structure": "a calculated one from the Alexandria database"}, "ground_state": {"method": "r²SCAN", "program": "our DFT code", "energy_above_hull_meV_per_atom": 52, "magnetic_order": "none"}, "notes_on_the_results": {"notes": ["The remaining notes are on the crystal's structure and ground state.", "The crystal's relaxation began in space group P2/m with 13 atoms in the primitive cell, and ended within 0.03 Å of the higher symmetry of space group Cmmm."]}, "run_times": {"this_property": ["Our DFT code, r²SCAN single point with Bader charges (13 atoms, 384 k-points): 14 s on 16 vCPUs (AMD EPYC)."]}}